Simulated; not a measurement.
{"formula": "ZrAgZnSn", "space_group": "Pmmm", "property": "Bader charges", "method": {"name": "r²SCAN, with Bader's analysis of the density", "program": "our DFT code", "known_error": "In our tests on over 100 crystals, our DFT code's and VASP's mean charges of an element differed by 0.01 e in the median, and by about 0.3 e at most, in perchlorates, where our DFT code's match a calculation with all the electrons."}, "notes": ["A Bader charge is not an oxidation state: in a salt it's usually smaller, and in an alloy it also counts how the atoms share the space.", "Our own script averages the atoms' charges, and gives any maximum of the density on a bond between two like atoms of a non-metal or metalloid to those atoms.", "Electrons between the atoms, as in an electride, count as an atom's unless the density has a maximum there.", "The values leave out spin–orbit coupling."], "structure": {"cell": {"a": 4.115, "b": 4.227, "c": 4.387}, "sites": [["Zr", "1a", 0, 0, 0], ["Ag", "1g", 0, 0.5, 0.5], ["Zn", "1d", 0.5, 0, 0.5], ["Sn", "1f", 0.5, 0.5, 0]], "relaxed_in": "r²SCAN", "starting_structure": "a calculated one from the Alexandria database"}, "values": {"mean_charges_e": {"Zr": 1.35, "Ag": -0.61, "Zn": -0.21, "Sn": -0.53}, "mean_basin_volumes_Å3": {"Zr": 15.6, "Ag": 20.4, "Zn": 16.8, "Sn": 23.5}}, "ground_state": {"method": "r²SCAN", "program": "our DFT code", "energy_above_hull_meV_per_atom": 40, "magnetic_order": "none"}, "run_times": {"this_property": ["Our DFT code, r²SCAN single point with Bader charges (4 atoms, 2,662 k-points): 27 s on 4 vCPUs (AMD EPYC)."]}}